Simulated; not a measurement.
{"material": "amorphous In₁₇Ge₁₅Se₆₈", "nominal_atomic_percent": {"Ge": 15.0, "In": 17.0, "Se": 68.0}, "how_its_cells_were_made": "A learned potential (a NEP) cooled 6 melts of about 100 atoms (starting temperature 1200 K) at 0.7 K/ps, under 0.3 GPa, and another, PET-MAD, annealed them. VASP, in r²SCAN+rVV10 without spin, then relaxed each glass's atoms and volume at 0 K. The melts were cooled under a load, which was chosen to bring six trial glasses near their measured densities. So fast a quench leaves more disorder than a real glass has, and the composition may really crystallise or unmix.", "cell": "Number 6 of 6. One cell's values scatter about the glass's.", "atoms_in_the_cell": {"Ge": 15, "In": 18, "Se": 70}, "structure": {"method": "A learned potential's quench, last relaxed in r²SCAN+rVV10 by our DFT code.", "cubic_cell_side_angstrom": 14.547, "positions_angstrom": {"Ge": [[2.11, 9.95, 8.25], [4.12, 3.23, 6.74], [9.97, 12.29, 8.58], [10.34, 6.64, 6.07], [1.41, 11.74, 5.76], [3.65, 0.68, 13.69], [7.18, 4.84, 6.47], [11.09, 13.86, 6.16], [4.69, 14.42, 2.56], [3.72, 8.25, 2.82], [5.68, 10.53, 3.89], [1.93, 7.82, 10.46], [7.41, 13.63, 10.69], [13.04, 4.08, 2.28], [11.0, 8.81, 8.77]], "In": [[0.15, 0.85, 12.52], [7.22, 1.56, 12.76], [13.71, 11.91, 0.68], [8.48, 7.02, 11.47], [10.41, 10.87, 1.32], [10.36, 3.51, 4.93], [9.86, 4.36, 8.74], [4.35, 1.57, 10.04], [7.12, 10.21, 10.63], [7.25, 9.12, 14.34], [1.02, 14.05, 3.53], [1.19, 5.67, 3.51], [12.72, 7.88, 0.99], [1.74, 4.38, 9.59], [5.06, 7.73, 12.18], [11.92, 9.65, 12.32], [8.23, 12.95, 4.19], [11.48, 0.33, 2.82]], "Se": [[6.66, 1.19, 2.11], [12.19, 12.56, 7.79], [5.44, 4.71, 8.05], [13.59, 7.93, 13.16], [5.18, 2.46, 14.01], [5.49, 10.31, 12.79], [13.95, 4.27, 0.06], [7.04, 1.35, 10.03], [0.15, 6.38, 9.84], [14.37, 12.91, 11.86], [6.47, 5.02, 4.24], [8.49, 12.68, 1.46], [4.43, 8.86, 5.02], [3.39, 7.97, 8.57], [10.24, 7.17, 0.37], [5.01, 9.96, 1.65], [1.44, 10.14, 10.52], [0.2, 13.76, 5.98], [1.8, 4.0, 6.83], [11.77, 4.88, 6.83], [6.23, 12.21, 9.26], [2.93, 1.23, 3.33], [8.96, 10.09, 8.4], [8.02, 4.44, 10.78], [5.32, 12.89, 4.38], [11.63, 8.57, 6.47], [1.84, 6.19, 5.97], [3.25, 11.79, 7.33], [7.92, 10.33, 4.47], [12.95, 3.55, 10.0], [13.78, 14.4, 1.64], [12.13, 1.37, 13.1], [6.92, 6.58, 13.66], [4.79, 3.32, 4.44], [9.56, 5.96, 4.0], [11.53, 11.86, 13.7], [12.61, 10.1, 9.84], [4.66, 6.29, 1.76], [0.4, 9.75, 6.61], [11.15, 2.16, 9.64], [1.69, 1.84, 14.27], [12.72, 10.14, 2.41], [2.68, 6.99, 12.53], [10.91, 3.04, 2.28], [10.81, 6.79, 10.08], [1.11, 11.91, 13.55], [9.0, 8.65, 1.76], [6.43, 7.76, 9.94], [10.98, 12.58, 4.17], [13.06, 6.34, 3.11], [8.35, 6.68, 7.43], [9.05, 3.43, 12.63], [9.14, 9.53, 12.31], [9.8, 14.52, 0.8], [9.76, 13.2, 10.71], [3.78, 1.07, 7.54], [12.12, 3.69, 13.28], [0.23, 2.09, 9.99], [8.52, 2.9, 6.83], [3.83, 3.94, 10.91], [12.03, 1.33, 5.36], [1.93, 11.61, 3.46], [0.08, 3.16, 3.7], [1.44, 8.21, 2.61], [4.07, 13.3, 0.58], [3.02, 4.67, 1.81], [3.4, 14.24, 11.55], [8.83, 13.78, 7.04], [7.07, 13.54, 12.99], [7.88, 1.01, 4.13]]}}, "density": {"method": "The volume that VASP's r²SCAN+rVV10 gave after the learned potential's quench.", "known_error": "It was about 4% under the measured density in 32 chalcogenide glasses and films.", "g_per_cm3": 4.68}, "thermal_conductivity": {"method": "Calculated by the harmonic theory of Allen and Feldman, in r²SCAN+rVV10 without spin, by our plane-wave PAW DFT code. That relaxed the cell's atoms again at its volume, to 0.003 eV/Å, and found its force constants by perturbation theory, at 300 eV and Γ. They were interpolated to 4×4×4 wavevectors. The long-ranged forces of the Born charges are left out in this cell, where the filled and empty levels at that k-point, which may be a defect's, lie within 0.5 eV, and the levels there are smeared by 0.05 eV. A mode's diffusivity sums its couplings to the others by the heat flux, and we gave that sum's delta function a Gaussian's standard deviation of 0.39 meV, which is four spacings of the lower half of the modes. The modes have Bose–Einstein statistics, and the structure is frozen at every temperature. Anharmonicity, the long free paths of sound waves, any electrons' heat and a film's interfaces are left out.", "known_error": "It usually reads low, and it failed its check on changes. For about 35 chalcogenide glasses and films at room temperature, it gave a median of about 0.75 of the measured value, and 0.6 to 1.15 for eight in ten. Most bulk selenides read about 0.7, as did Ge₂Sb₂Te₅, the best-measured film, while one laboratory's films and two Te-rich glasses mostly read high. It followed the changes among bulk Ge–Ga–Se glasses, but among like tellurides it did worse than assuming none. Other temperatures are unchecked, and many such glasses soften or crystallise below 600 K.", "at_300_k_w_per_m_k": 0.144, "along_x_y_and_z_at_300_k_w_per_m_k": [0.139, 0.151, 0.14], "by_temperature_w_per_m_k": {"100 K": 0.132, "150 K": 0.138, "200 K": 0.141, "250 K": 0.143, "300 K": 0.144, "400 K": 0.144, "500 K": 0.145, "600 K": 0.145}}, "run_times": ["r²SCAN+rVV10 relaxation, perturbation theory and Allen–Feldman sums in our DFT code (103 atoms): 1,020 s on 16 vCPUs (AMD EPYC)."]}